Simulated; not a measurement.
{"formula": "Cs4CdSb2", "space_group": "R-3m", "property": "spin–orbit splittings at the band edges", "method": {"name": "r²SCAN with spin–orbit coupling", "program": "dft", "known_error": "In our tests on 11 semiconductors with no atom heavier than tellurium, r²SCAN's split-off energies were typically 5% under the measured ones (in Carrier and Wei, arXiv:cond-mat/0403409), while its gaps are usually too narrow, and its spin splittings have had only one test against measurement (Sakano et al., arXiv:1205.3005)."}, "notes": ["The bands, and so the gap, were made self-consistent with spin–orbit coupling, with no atom moved.", "The crystal has an inversion, which with time reversal keeps every level twofold, so no band's spins are split.", "Coordinates of k are in the reciprocal axes of the conventional cell.", "The remaining notes are on the crystal's structure and ground state.", "Without spin–orbit coupling, a narrow gap in r²SCAN+rVV10 of a compound of Sb, Te, Hg or Tl can be too wide as well as too narrow."], "values": {"r²SCAN_gap_without_the_coupling_eV": 1.13, "r²SCAN_gap_with_the_coupling_eV": 1.1, "valence_top_at": "zone-boundary point k = (0.5, 0, 0.5)", "conduction_bottom_at": "Γ", "valence_spin_splitting_meV": 0, "valence_spin_splitting_coefficient_α_eV_Å": 0, "conduction_spin_splitting_meV": 0, "conduction_spin_splitting_coefficient_α_eV_Å": 0}, "structure": {"cell": {"a": 6.508, "c": 30.987}, "sites": [["Cs", "6c", 0, 0, 0.2078], ["Cs", "6c", 0, 0, 0.3778], ["Cd", "3a", 0, 0, 0], ["Sb", "6c", 0, 0, 0.0855]], "relaxed_in": "r²SCAN+rVV10", "starting_structure": "a calculated one from the Open Quantum Materials Database"}, "ground_state": {"method": "r²SCAN+rVV10", "program": "dft", "energy_above_hull_meV_per_atom": 0, "magnetic_order": "none"}, "notes_on_the_results": {"notes": ["Without the coupling, neither edge is a threefold level that lies clear of the other bands, so no split-off energy is given."]}, "run_times": {"this_property": ["r²SCAN single point, 2 runs (7 atoms): 6 s (36 k-points) and 11 s (108 k-points) on 4 vCPUs (Intel Xeon).", "r²SCAN single point with band energies, 2 runs (7 atoms, 36 k-points): 8 s (bands at 19 k-points) and 12 s (bands at 40 k-points) on 4 vCPUs (Intel Xeon).", "r²SCAN+SOC single point with band energies (7 atoms, 36 k-points, with a search for the band edges over many further k-points): 9 s on 16 vCPUs (Intel Xeon).", "Together these used 4.9 vCPU-minutes."]}}